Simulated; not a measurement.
{"material": "amorphous P₀.₇Ge₀.₃O₁.₄₃N₀.₆₁ on GaN", "family": "amorphous insulators on GaN and silicon carbide", "design": {"channel": "GaN", "host": "P", "guest": "Ge", "share": 0.3, "nitrogen": 0.3}, "what": "one cell of amorphous P₀.₇Ge₀.₃O₁.₄₃N₀.₆₁", "formula": "Ge11N22O54P26", "method": "Quenched from the melt with the learned potential PET-MAD, which also gave the vibrations, and relaxed with its cell in r²SCAN (our DFT code). The gap with vibrations is from one snapshot, so its difference from the gap at rest is noisy. A gap is at Γ. It passes over one filled level for every 20 anions, and up to as many empty ones that are spread over fewer than ten atoms. The optical permittivity is from r²SCAN in VASP.", "check_against_measurements": {"summary": "Barriers for holes were compared with 18 photoemission values from three groups, mostly of simple oxides on GaN. A change of insulator within one group's values was 0.63 eV off, against 1.03 eV for predicting no change, but among the metal oxides alone it was hardly better than predicting no change. Barriers for electrons failed the same check (1.6 eV off, no better than no change), and oxynitrides, the interface's own dipole and the other properties are unchecked.", "properties": {"barrier for holes": {"bar": "missed, with an error in a change of 0.63 eV, where 0.5 was allowed and predicting no change gives 1.03", "least_change_taken_as_resolved": "0.65 eV"}}, "failed": {"barrier for electrons": "an error in a change of 1.63 eV, against a bar of 0.50 and 1.60 for predicting no change"}}, "known_limit": "Against 12 measured cases on GaN and SiC, ten of this method's conduction edges were within about 0.8 eV, as often high as low. MgO's was about 3 eV too low, and that of an oxide of Al and Ti 1.5 eV too high. So a change in the barrier for electrons between insulators was no better than predicting none.", "caveats": ["By our own rule, a cell is partly crystallised if its cations' strongest Bragg peak is over half a perfect crystal's. Glassy ones have 0.15 to 0.4 of it, and some lie between.", "The hybrid's gaps of these glasses can miss those of real films by about 2 eV either way. Silica's is 9.9 eV against a measured 8.9 (Afanas'ev and Stesmans, 2000), and MgO's barriers on GaN are 2.3 eV for holes and 0.1 for electrons, against a measured 1.2 and 2.8 (Supardan and colleagues, 2019)."], "quench_ps": 14.7, "partly_crystallised": false, "density_g_cm3": 2.684, "optical_permittivity_zz": 2.588, "gap_ev": {"r2scan": 3.377, "hse06": 4.429, "dielectric_dependent_pbe0": 6.544, "dielectric_dependent_pbe0_with_vibrations": 6.444}, "cations": {"Ge": {"anions_around": 4.182, "median_bond_angstrom": 1.797}, "P": {"anions_around": 3.962, "median_bond_angstrom": 1.576}}, "largest_force_left_ev_angstrom": 0.053, "structure_from_learned_potential": {"lattice_angstrom": [[11.955, 0.0, 0.0], [0.0, 11.955, 0.0], [0.0, 0.0, 11.955]], "sites_fractional": [["O", 0.4458, 0.76, 0.7212], ["Ge", 0.1136, 0.7613, 0.5805], ["P", 0.6995, 0.9877, 0.5819], ["N", 0.8818, 0.5232, 0.5588], ["O", 0.7538, 0.0124, 0.9375], ["O", 0.3864, 0.8474, 0.5449], ["P", 0.352, 0.19, 0.1262], ["O", 0.6645, 0.2305, 0.8403], ["N", 0.7433, 0.851, 0.3587], ["P", 0.6989, 0.6839, 0.8644], ["N", 0.7621, 0.2155, 0.2972], ["O", 0.0195, 0.3341, 0.6614], ["P", 0.7451, 0.7278, 0.0981], ["P", 0.0269, 0.2075, 0.8901], ["P", 0.4912, 0.2314, 0.5227], ["N", 0.8965, 0.2328, 0.8392], ["N", 0.6515, 0.7466, 0.1821], ["N", 0.4671, 0.0763, 0.812], ["N", 0.7958, 0.6237, 0.8066], ["O", 0.3313, 0.7723, 0.895], ["O", 0.2926, 0.9013, 0.7288], ["O", 0.7934, 0.9017, 0.5708], ["P", 0.9536, 0.6068, 0.4856], ["N", 0.3052, 0.986, 0.9312], ["O", 0.6924, 0.6641, 0.996], ["N", 0.9522, 0.3393, 0.2636], ["N", 0.246, 0.7104, 0.6477], ["O", 0.4048, 0.1544, 0.4853], ["P", 0.3977, 0.4573, 0.4504], ["P", 0.2744, 0.7314, 0.202], ["O", 0.1431, 0.8578, 0.8763], ["O", 0.8434, 0.653, 0.1396], ["O", 0.0021, 0.6942, 0.786], ["P", 0.7921, 0.4331, 0.5393], ["Ge", 0.0236, 0.8439, 0.784], ["O", 0.5817, 0.6517, 0.8288], ["O", 0.5951, 0.2411, 0.4352], ["P", 0.5121, 0.0571, 0.2222], ["P", 0.3883, 0.0874, 0.9122], ["O", 0.9099, 0.1305, 0.6218], ["Ge", 0.0212, 0.4694, 0.2736], ["Ge", 0.5274, 0.8147, 0.4979], ["O", 0.5865, 0.9455, 0.5283], ["O", 0.1619, 0.799, 0.4443], ["O", 0.2335, 0.4989, 0.9637], ["O", 0.3765, 0.5509, 0.7609], ["O", 0.8258, 0.4614, 0.0416], ["Ge", 0.2747, 0.5563, 0.6538], ["O", 0.1003, 0.326, 0.8523], ["O", 0.9446, 0.6237, 0.9652], ["P", 0.7947, 0.8985, 0.9249], ["Ge", 0.8847, 0.2663, 0.6934], ["N", 0.744, 0.0913, 0.4831], ["N", 0.5742, 0.6862, 0.5543], ["O", 0.3107, 0.8477, 0.1542], ["Ge", 0.4283, 0.6612, 0.8415], ["Ge", 0.8731, 0.8572, 0.4291], ["O", 0.5413, 0.2246, 0.6388], ["P", 0.8832, 0.1092, 0.4994], ["P", 0.2856, 0.4059, 0.2235], ["N", 0.9779, 0.8419, 0.322], ["P", 0.9037, 0.5508, 0.0685], ["O", 0.9388, 0.0076, 0.4511], ["O", 0.5027, 0.5303, 0.4126], ["N", 0.0483, 0.8781, 0.6438], ["O", 0.6074, 0.0672, 0.3192], ["O", 0.2669, 0.0868, 0.1483], ["O", 0.6682, 0.4946, 0.5275], ["N", 0.4637, 0.1776, 0.1981], ["O", 0.536, 0.7984, 0.35], ["O", 0.4543, 0.3604, 0.518], ["P", 0.6594, 0.7684, 0.3122], ["P", 0.925, 0.6009, 0.8328], ["N", 0.966, 0.4841, 0.7995], ["O", 0.1699, 0.9504, 0.3085], ["O", 0.1763, 0.4587, 0.2618], ["O", 0.169, 0.4715, 0.7152], ["O", 0.018, 0.2091, 0.0133], ["P", 0.3439, 0.8022, 0.658], ["N", 0.6852, 0.037, 0.6988], ["Ge", 0.292, 0.9727, 0.2317], ["Ge", 0.776, 0.2159, 0.9457], ["O", 0.9111, 0.8871, 0.8721], ["P", 0.0648, 0.4083, 0.7584], ["N", 0.3053, 0.5147, 0.5162], ["P", 0.2691, 0.8823, 0.8632], ["O", 0.4198, 0.9926, 0.2991], ["O", 0.3642, 0.4059, 0.3338], ["N", 0.9859, 0.5787, 0.3629], ["O", 0.895, 0.7239, 0.5009], ["P", 0.3116, 0.5569, 0.0359], ["O", 0.3531, 0.4932, 0.1462], ["O", 0.3449, 0.6791, 0.2862], ["P", 0.1036, 0.8376, 0.3341], ["O", 0.1489, 0.7525, 0.2402], ["O", 0.9215, 0.2182, 0.4378], ["O", 0.0799, 0.1151, 0.826], ["N", 0.7761, 0.3339, 0.6206], ["O", 0.7092, 0.8183, 0.8586], ["O", 0.8034, 0.8338, 0.0432], ["N", 0.3769, 0.1882, 0.9932], ["Ge", 0.5921, 0.1373, 0.7569], ["O", 0.553, 0.9853, 0.1313], ["O", 0.0106, 0.5311, 0.1348], ["P", 0.86, 0.2949, 0.3409], ["O", 0.0639, 0.6236, 0.5602], ["O", 0.4235, 0.5997, 0.9822], ["N", 0.2788, 0.2933, 0.1657], ["P", 0.6793, 0.1566, 0.3783], ["O", 0.798, 0.3905, 0.4109], ["O", 0.6724, 0.6355, 0.3644], ["P", 0.6067, 0.5933, 0.4699], ["O", 0.2527, 0.6639, 0.0909]]}, "structure_after_r2scan": {"lattice_angstrom": [[11.783, -0.117, 0.277], [-0.117, 11.925, -0.048], [0.277, -0.048, 12.234]], "sites_fractional": [["O", 0.4473, 0.759, 0.7297], ["Ge", 0.1205, 0.7602, 0.5822], ["P", 0.7121, 0.9997, 0.5797], ["N", 0.8812, 0.5153, 0.5609], ["O", 0.7593, 0.0267, 0.9324], ["O", 0.3955, 0.8494, 0.5593], ["P", 0.3547, 0.1857, 0.1333], ["O", 0.658, 0.2226, 0.8552], ["N", 0.748, 0.8471, 0.3706], ["P", 0.6929, 0.6962, 0.8771], ["N", 0.7544, 0.2202, 0.2903], ["O", 0.0284, 0.3403, 0.6571], ["P", 0.7415, 0.7447, 0.1037], ["P", 0.9984, 0.2114, 0.883], ["P", 0.4902, 0.2272, 0.5315], ["N", 0.9049, 0.1908, 0.785], ["N", 0.6515, 0.7569, 0.1948], ["N", 0.4603, 0.0861, 0.8078], ["N", 0.7966, 0.6431, 0.8215], ["O", 0.3188, 0.7662, 0.8993], ["O", 0.2953, 0.8999, 0.7391], ["O", 0.8113, 0.9193, 0.5711], ["P", 0.9511, 0.6056, 0.4896], ["N", 0.3107, 0.9821, 0.9374], ["O", 0.684, 0.6822, 0.0062], ["N", 0.9429, 0.3522, 0.2397], ["N", 0.2476, 0.7085, 0.6541], ["O", 0.4186, 0.1294, 0.5124], ["P", 0.3882, 0.4503, 0.4536], ["P", 0.285, 0.7233, 0.1928], ["O", 0.1371, 0.8657, 0.8811], ["O", 0.8496, 0.6813, 0.1318], ["O", 0.0099, 0.693, 0.7888], ["P", 0.7909, 0.4276, 0.5311], ["Ge", 0.0299, 0.8423, 0.7823], ["O", 0.5782, 0.6601, 0.8406], ["O", 0.5953, 0.2413, 0.4428], ["P", 0.523, 0.0573, 0.2183], ["P", 0.3896, 0.0892, 0.9163], ["O", 0.9368, 0.1328, 0.5782], ["Ge", 0.0166, 0.4789, 0.2689], ["Ge", 0.5377, 0.8123, 0.5114], ["O", 0.5976, 0.9437, 0.5471], ["O", 0.1826, 0.7966, 0.4517], ["O", 0.2303, 0.4754, 0.977], ["O", 0.3759, 0.5485, 0.7609], ["O", 0.817, 0.4812, 0.0591], ["Ge", 0.2744, 0.5549, 0.6595], ["O", 0.0658, 0.3276, 0.8559], ["O", 0.9531, 0.6234, 0.964], ["P", 0.7946, 0.9067, 0.9253], ["Ge", 0.8974, 0.2576, 0.6542], ["N", 0.7498, 0.0947, 0.472], ["N", 0.5741, 0.6789, 0.5599], ["O", 0.3053, 0.8399, 0.1359], ["Ge", 0.4217, 0.6588, 0.8446], ["Ge", 0.8788, 0.8495, 0.4334], ["O", 0.5392, 0.2456, 0.6453], ["P", 0.8928, 0.1112, 0.4641], ["P", 0.2845, 0.4037, 0.2254], ["N", 0.9938, 0.8209, 0.3404], ["P", 0.9038, 0.5672, 0.0741], ["O", 0.9416, 0.0107, 0.4097], ["O", 0.4996, 0.5213, 0.4211], ["N", 0.055, 0.8783, 0.6458], ["O", 0.6004, 0.0673, 0.3267], ["O", 0.2668, 0.0814, 0.1511], ["O", 0.6654, 0.4861, 0.5253], ["N", 0.4623, 0.1733, 0.2054], ["O", 0.5376, 0.7995, 0.3673], ["O", 0.4327, 0.3444, 0.5121], ["P", 0.6609, 0.7673, 0.3235], ["P", 0.9229, 0.6064, 0.8381], ["N", 0.9462, 0.4863, 0.7953], ["O", 0.1844, 0.9384, 0.3111], ["O", 0.1732, 0.4604, 0.2562], ["O", 0.1634, 0.4776, 0.7358], ["O", 0.8961, 0.2221, 0.9758], ["P", 0.3477, 0.8009, 0.668], ["N", 0.6975, 0.0634, 0.691], ["Ge", 0.299, 0.9618, 0.2192], ["Ge", 0.7879, 0.1713, 0.8841], ["O", 0.9098, 0.8925, 0.8684], ["P", 0.0504, 0.4152, 0.7588], ["N", 0.2954, 0.5061, 0.5245], ["P", 0.2681, 0.8808, 0.8699], ["O", 0.4311, 0.9723, 0.2755], ["O", 0.355, 0.4091, 0.3364], ["N", 0.9863, 0.5772, 0.3691], ["O", 0.8843, 0.7176, 0.5095], ["P", 0.3091, 0.5426, 0.0389], ["O", 0.3585, 0.4852, 0.1446], ["O", 0.3743, 0.6805, 0.258], ["P", 0.1211, 0.825, 0.3453], ["O", 0.1664, 0.7354, 0.2564], ["O", 0.9258, 0.2243, 0.4061], ["O", 0.0794, 0.1238, 0.9024], ["N", 0.7773, 0.3205, 0.6045], ["O", 0.7006, 0.8336, 0.8681], ["O", 0.7941, 0.8572, 0.0446], ["N", 0.3876, 0.1845, 0.0027], ["Ge", 0.5852, 0.1469, 0.7476], ["O", 0.5892, 0.0057, 0.1273], ["O", 0.0096, 0.5523, 0.1385], ["P", 0.8558, 0.3019, 0.3233], ["O", 0.0612, 0.6257, 0.5601], ["O", 0.418, 0.5918, 0.9779], ["N", 0.2786, 0.2873, 0.1742], ["P", 0.6766, 0.1579, 0.3771], ["O", 0.7997, 0.3945, 0.4031], ["O", 0.6697, 0.6318, 0.3664], ["P", 0.6048, 0.5872, 0.4737], ["O", 0.247, 0.6485, 0.0934]]}, "run_times": ["r²SCAN and HSE06 on the channel's crystal in our DFT code (4 atoms): 11 s on 16 vCPUs (Intel Xeon).", "melt, quench and vibrations of the glass with PET-MAD, 6 runs (113 atoms): 1,249 to 2,688 s each on 4 vCPUs (AMD EPYC, Intel Xeon).", "r²SCAN relaxation of the glass in our DFT code, 5 runs (113 atoms): 435 to 927 s each on 16 vCPUs (Intel Xeon).", "levels of the glass in our DFT code, once with HSE06 and twice with dielectric-dependent PBE0, 5 runs (113 atoms): 365 to 473 s each on 16 vCPUs (Intel Xeon).", "r²SCAN relaxation of the glass in our DFT code, with no result: 981 s on 16 vCPUs (Intel Xeon).", "melt and quench of the insulator on the channel with PET-MAD, 10 runs (298 atoms): 771 to 2,340 s each on 16 vCPUs (AMD EPYC, Intel Xeon).", "r²SCAN relaxation of the stack in our DFT code, 10 runs (388 atoms): 899 to 1,591 s each on 16 vCPUs (Intel Xeon)."]}